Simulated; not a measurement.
{"formula": "Ca2Ir3PtGa4", "space_group": "P-4m2", "property": "Mössbauer parameters", "of": {"nucleus": "193Ir"}, "method": {"name": "r²SCAN", "program": "dft", "known_error": "These runs use's own PAW data, which differ from the ground state's."}, "notes": ["Spin–orbit coupling is left out, which can move the gradients at and beside Ir and Pt. In our tests it moved some heavy elements' by next to nothing, and Bi's in Bi₂Se₃ by over half."], "values": {"sites": {"Ir1": {"isomer_shift_mm_per_s": -0.31, "quadrupole_splitting_mm_per_s": 2.77, "Vzz_1e21_V_per_m2": 18.0, "asymmetry": 0, "Vzz_axis": "along c"}, "Ir2": {"isomer_shift_mm_per_s": 1.13, "quadrupole_splitting_mm_per_s": -1.88, "Vzz_1e21_V_per_m2": -12.2, "asymmetry": 0.05, "Vzz_axis": "along c (towards a neighbouring Ga)"}}, "mean_isomer_shift_mm_per_s": 0.65}, "structure": {"cell": {"a": 4.201, "c": 10.316}, "sites": [["Ca", "2g", 0, 0.5, 0.2467], ["Ir", "1a", 0, 0, 0], ["Ir", "2g", 0, 0.5, 0.6313], ["Pt", "1b", 0.5, 0.5, 0], ["Ga", "1c", 0.5, 0.5, 0.5], ["Ga", "1d", 0, 0, 0.5], ["Ga", "2g", 0, 0.5, 0.869]], "relaxed_in": "r²SCAN", "starting_structure": "a calculated one from the Alexandria database"}, "ground_state": {"method": "r²SCAN", "program": "dft", "energy_above_hull_meV_per_atom": 3, "magnetic_order": "none"}, "notes_on_the_results": {"notes": ["The parameters are for atoms at rest. Velocities are for the γ ray of 73 keV. The splitting has the sign of eQVzz, for the ground level's tabulated quadrupole moment Q of +751 mb (Stone, IAEA, INDC(NDS)-0833, 2021). A site's number counts its element's sites in the structure's order.", "By Löwdin's projections in the DFT code, Ir1's d orbitals hold 8.17 electrons, and dxy + dx²−y² − (dxz + dyz)/2 − dz² is −0.17, with z along the axis of Vzz; Ir2's d orbitals hold 8.25 electrons, and dxy + dx²−y² − (dxz + dyz)/2 − dz² is +0.07, with z along the axis of Vzz. These counts move charge from anions to cations, so they compare only between sites with like neighbours, and to about 0.03 electron. A positive imbalance makes Vzz more positive, but uneven p orbitals, which aren't counted, often outweigh it.", "The isomer shift is against Ir metal, from the density at the nucleus by a straight line that is fitted to the measured shifts of 7 sites. So few sites make the known error itself unsure, and five of them are complex ions, which we calculated in salts of our own choice."]}, "run_times": {"this_property": ["r²SCAN single point with electric field gradients (10 atoms, 2,250 k-points): 83 s on 4 vCPUs (Intel Xeon).", "r²SCAN single point with electric field gradients on a coarser k-mesh as a check (10 atoms, 1,024 k-points): 75 s on 4 vCPUs (Intel Xeon).", "r²SCAN single point (10 atoms, 486 k-points): 47 s on 4 vCPUs (AMD EPYC).", "Together these used 14 vCPU-minutes."]}}